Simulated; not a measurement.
{"formula": "PdSn2", "space_group": "I4_1/acd", "property": "relaxed structure and ground state", "method": {"name": "r²SCAN", "program": "ABINIT 10.8.3", "in_general": "The crystal is relaxed with density functional theory in ABINIT, a plane-wave PAW code, using r²SCAN, a meta-GGA functional, with spin. DFT starts from a learned potential's guess (PET-MAD or PET-OMat) where that lies near the starting structure, and from the starting structure too where the guess goes far. A few collinear magnetic orders are tried wherever a moment survives, and the relaxation keeps the starting symmetry unless such an order lowers it. All this is at 0 K, for perfectly ordered crystals, without zero-point energy, spin–orbit coupling, a Hubbard U or long-range dispersion forces. ABINIT's PAW files are the JTH set, which was made with PBE.", "caveats": ["Grey tin, the reference for Sn, really lies about 0.02 eV per atom below white tin, the metal (Mehl et al., arXiv:2010.07168), and r²SCAN makes that 0.13. So a metal's formation energy can be about 0.1 eV too high for each Sn atom, as our fit to measured intermetallics also finds, with a wide scatter. That changes its energy above competing phases only as far as elemental Sn is one of those competing phases."]}, "notes": ["Grey tin, the reference for Sn, really lies about 0.02 eV per atom below white tin, the metal (Mehl et al., arXiv:2010.07168), and r²SCAN makes that 0.13. So a metal's formation energy can be about 0.1 eV too high for each Sn atom, as our fit to measured intermetallics also finds, with a wide scatter. That changes its energy above competing phases only as far as elemental Sn is one of those competing phases."], "structure": {"origin_choice": 2, "cell": {"a": 6.548, "c": 24.597}, "sites": [["Pd", "16d", 0, 0.25, 0.3167], ["Sn", "16e", 0.2508, 0, 0.25], ["Sn", "16f", 0.1584, 0.4084, 0.125]], "relaxed_in": "r²SCAN", "starting_structure": "a measured one from the Crystallography Open Database", "before_relaxation": {"space_group": "I4_1/acd", "origin_choice": 2, "cell": {"a": 6.491, "c": 24.353}, "sites": [["Pd", "16d", 0, 0.25, 0.3167], ["Sn", "16e", 0.2474, 0, 0.25], ["Sn", "16f", 0.1578, 0.4078, 0.125]]}}, "values": {"volume_Å3_per_atom": 21.97, "density_g_per_cm3": 8.66, "formation_energy_eV_per_atom": -0.324, "band_gap_eV": 0.0, "magnetic_order": "none"}, "measured": ["Measured at an unlisted temperature: a = 6.491 Å and c = 24.353 Å (Solid State Sciences 6, 147, 2004; COD 1536200). The relaxed volume is 2.8% larger. In the measured cell, the relaxed fractional coordinates put every atom within 0.03 Å of its measured place."], "notes_on_the_results": {"notes": ["Relaxed PdSn₂: space group I4_1/acd, 24 atoms in the primitive cell, 21.97 Å³ per atom, 8.66 g/cm³", "Neighbours: Pd has 8 Sn (2 at 2.83, 2 at 2.84 and 4 at 2.85 Å) and 1 Pd at 2.87 Å. Sn1 has 4 Pd (2 at 2.83 and 2 at 2.84 Å) and 6 Sn (2 at 3.19 and 4 at 3.27 Å). Sn2 has 4 Pd at 2.85 Å and 3 Sn (1 at 2.93 and 2 at 3.19 Å).", "Formation energy: −0.324 eV per atom, from fcc Pd (space group Fm-3m, ferromagnetic in r²SCAN, unlike the real metal; the moments lower it by about 10 meV per atom) and grey Sn (space group Fd-3m).", "Magnetism: no moments. No lower state came from starting with parallel spins.", "Band gap (r²SCAN): none, so it is a metal. The density of states at the Fermi level, averaged over about 0.1 eV, is 0.37 per eV per atom."]}, "run_times": {"this_calculation": ["The learned potential PET-MAD, first guess at the structure, which DFT may not use (24 atoms): 11 s on 4 vCPUs (AMD EPYC).", "ABINIT, r²SCAN single point, 4 runs (24 atoms): from 19 min (9 k-points, spin-polarised, light settings) to 80 min (75 k-points, spin-polarised, light settings) on 16 vCPUs, summing to 2.9 h.", "The learned potential PET-OMat, finite-difference Hessian to precondition DFT's relaxation (24 atoms): 8 s on 4 vCPUs (Intel Xeon).", "ABINIT, r²SCAN relaxation (24 atoms, 75 k-points, 3 steps): 88 min on 16 vCPUs (AMD EPYC).", "ABINIT, r²SCAN single point with band energies (24 atoms, 100 k-points, bands at 49 k-points): 73 min on 16 vCPUs (AMD EPYC).", "Together these used 90 vCPU-hours."]}}